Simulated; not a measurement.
{"formula": "SrSi", "space_group": "Pnma", "property": "Bader charges", "method": {"name": "r²SCAN, with Bader's analysis of the density", "program": "our DFT code", "known_error": "In our tests on over 100 crystals, our DFT code's and VASP's mean charges of an element differed by 0.01 e in the median, and by about 0.3 e at most, in perchlorates, where our DFT code's match a calculation with all the electrons."}, "notes": ["A Bader charge is not an oxidation state: in a salt it's usually smaller, and in an alloy it also counts how the atoms share the space.", "Our own script averages the atoms' charges, and gives any maximum of the density on a bond between two like atoms of a non-metal or metalloid to those atoms.", "Electrons between the atoms, as in an electride, count as an atom's unless the density has a maximum there."], "structure": {"cell": {"a": 8.908, "b": 4.047, "c": 6.119}, "sites": [["Sr", "4c", 0.181, 0.25, 0.1085], ["Si", "4c", 0.0323, 0.25, 0.6066]], "relaxed_in": "r²SCAN", "starting_structure": "a calculated one from the Alexandria database"}, "values": {"mean_charges_e": {"Sr": 1.28, "Si": -1.28}, "mean_basin_volumes_Å3": {"Sr": 21.5, "Si": 33.6}}, "ground_state": {"method": "r²SCAN", "program": "our DFT code", "energy_above_hull_meV_per_atom": 9, "magnetic_order": "none"}, "notes_on_the_results": {"notes": ["The remaining notes are on the crystal's structure and ground state.", "The crystal lies 9 meV per atom above another structure of this formula, a measured one (COD 1538529) in space group Cmcm."]}, "run_times": {"this_property": ["Our DFT code, r²SCAN single point with Bader charges (8 atoms, 384 k-points): 29 s on 4 vCPUs (Intel Xeon)."]}}